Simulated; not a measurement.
{"formula": "BaRh2Si2", "space_group": "P2_1/c", "property": "band gap", "method": {"name": "HSE06, without phonons or spin–orbit coupling", "program": "dft", "known_error": "In our tests HSE06 closed several narrow gaps, of up to 0.3 eV, and an optical one of 0.75 eV. A zero can also be false where the real crystal has a lower symmetry."}, "caution": "The crystal's structure or ground state is in some doubt; see the notes after the results.", "values": {"band_gap_eV": 0.0}, "structure": {"cell": {"a": 7.926, "b": 6.72, "c": 7.678, "beta": 91.35}, "sites": [["Ba", "4e", 0.2359, 0.1152, 0.4953], ["Rh", "4e", 0.1391, 0.6679, 0.6718], ["Rh", "4e", 0.3785, 0.6032, 0.3861], ["Si", "4e", 0.0749, 0.5781, 0.3731], ["Si", "4e", 0.4358, 0.6507, 0.6847]], "relaxed_in": "r²SCAN", "starting_structure": "a calculated one from the Materials Project"}, "ground_state": {"method": "r²SCAN", "program": "dft", "energy_above_hull_meV_per_atom": 0, "band_gap_eV": 0.0, "magnetic_order": "none"}, "notes_on_the_results": {"notes": ["The remaining notes are on the crystal's structure and ground state.", "Learned potentials relaxed some other structures of this formula and put them higher, and DFT didn't calculate them, so one may still be lower."]}, "run_times": {"this_property": ["HSE06 single point with band energies (20 atoms, 36 k-points, bands at 7 k-points): 2.9 min on 32 vCPUs (AMD EPYC)."]}}